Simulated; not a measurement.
{"formula": "BaSrYSbO6", "space_group": "P222", "property": "band gap under pressure", "method": {"name": "r²SCAN, from cells of slightly less and more volume with the shape and atoms relaxed, at 0 K", "program": "dft", "known_error": "In our tests of r²SCAN on nine mostly stiff crystals without moments, the gap's dE/d ln V was on average 1.0 eV from the measured one and its dE/dP 7 meV per GPa, though a soft crystal's error per GPa can be many times that."}, "notes": ["The slopes leave out spin–orbit coupling, which can change them.", "The remaining notes are on the crystal's structure and ground state.", "The gap in r²SCAN is typically 20 to 30% too narrow, by our tests."], "caution": "Some of these results are doubtful; see the notes after them.", "structure": {"cell": {"a": 8.356, "b": 8.343, "c": 8.365}, "sites": [["Ba", "1a", 0, 0, 0], ["Ba", "1b", 0.5, 0, 0], ["Ba", "1c", 0, 0.5, 0], ["Ba", "1h", 0.5, 0.5, 0.5], ["Sr", "1d", 0, 0, 0.5], ["Sr", "1e", 0.5, 0.5, 0], ["Sr", "1f", 0.5, 0, 0.5], ["Sr", "1g", 0, 0.5, 0.5], ["Y", "4u", 0.2502, 0.2504, 0.7484], ["Sb", "4u", 0.2499, 0.2508, 0.2529], ["O", "4u", 0.0138, 0.2753, 0.2405], ["O", "4u", 0.2313, 0.2794, 0.4872], ["O", "4u", 0.2232, 0.0146, 0.278], ["O", "4u", 0.2622, 0.2293, 0.0154], ["O", "4u", 0.2816, 0.4857, 0.225], ["O", "4u", 0.4855, 0.2208, 0.2725]], "relaxed_in": "r²SCAN", "starting_structure": "a calculated one from the Materials Project"}, "values": {"gap_slope_with_pressure_meV_per_GPa": 70.3, "gap_slope_with_log_volume_eV": -10.1, "least_direct_gap_slope_with_log_volume_eV": -10.1, "hydrostatic_bulk_modulus_GPa": 144}, "ground_state": {"method": "r²SCAN", "program": "dft", "energy_above_hull_meV_per_atom": 15, "band_gap_eV": 4.65, "band_gap_with_spin_orbit_eV": 4.65, "magnetic_order": "none"}, "notes_on_the_results": {"notes": ["With 2% less and more volume (steps of 0.02 in ln V), and the shape and atoms relaxed, the pressure changes by +3.01 and −2.75 GPa, which is a bulk modulus of 144 GPa. Each 1% of volume changes a by 0.32%, b by 0.36% and c by 0.32%.", "The r²SCAN gap changes by +204 meV when squeezed and by −201 meV when stretched, so dE/d ln V is −10.13 eV and dE/dP is 70.3 meV per GPa.", "The gap stays direct, so the least direct gap has nearly the same slope.", "Its elastic constants didn't settle whether the structure is mechanically stable, and these results are for it with its symmetry kept.", "The remaining notes are on the crystal's structure and ground state.", "Learned potentials relaxed some other structures of this formula and put them higher, and DFT didn't calculate them, so one may still be lower."]}, "run_times": {"this_property": ["r²SCAN relaxation in a fixed cell, 6 runs (40 atoms, 96 k-points): from 54 s (3 steps) to 2.7 min (4 steps) on 16 vCPUs, summing to 10 min.", "r²SCAN single point with band energies, 3 runs (40 atoms, 3×3×3 k-mesh, bands at 39 k-points): 18 to 50 s each on 16 vCPUs, summing to 1.8 min.", "Together these used 3.3 vCPU-hours."]}}